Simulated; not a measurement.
{"formula": "FePd2F8", "space_group": "C2/m", "property": "orbital make-up of the electronic states", "method": {"name": "r²SCAN+U (U = 2.5 eV on Fe), with Löwdin's projections of the states", "program": "our DFT code", "known_error": "In our tests on eleven compounds of Cr to Ni, VASP's U, which acts on other orbitals than our DFT code's, gave the d states 1 to 9 points more of the valence edge, in one made the lowest empty state another band's, and moved the d states' centre up by up to 0.4 eV and the anion's p down by up to 0.6 in the five where those were compared, while another choice of orbitals often changes a share by 10 to 60% of itself."}, "notes": ["Our DFT code projects the states on free atoms' orbitals, made orthogonal by Löwdin's method, and our own script averages over energy, so counts and shares are approximate.", "A shell's centre is the mean energy of the middle 80% of its filled states, over all its element's atoms, and its marks are the means around their 10% and 90% points. Its count includes its share of the bonds, so a formally empty shell has one too.", "What a shell has below the lowest energy that is counted, as in the 2s bands of N, O and F, is left out, so its count can be short.", "Energies are from the Fermi level, and states are counted down to −12 eV. A shell may have gaps between its marks, so its centre is a mean and needn't be a level. Weight in a distant band can pull a mark far out, and the centre too.", "The U lowers the filled states of the shell that it acts on and raises the empty ones, so these figures depend on its size.", "Densities of states are of both spins, and are converged to about 5%, except beside narrow peaks and in dips. Those at the Fermi level are averaged over about 0.1 eV, so beside a steep edge they take in its tail.", "The rest of the states lies in shells that aren't named, such as most elements' outer s, or in no orbital, as between the atoms. Most metals' empty p shells aren't projected on, so their neighbours' counts and shares take in part of that weight.", "The remaining notes are on the crystal's structure and ground state.", "r²SCAN+U can choose the wrong magnetic order, or give one to a crystal that really has none."], "caution": "The crystal's structure or ground state is in some doubt; see the notes after the results.", "values": {"filled_shells": {"Fe 3d": {"electrons_per_atom": 5.5, "centre_eV": -7.41, "lower_mark_eV": -8.9, "upper_mark_eV": -3.6}, "Pd 4d": {"electrons_per_atom": 8.1, "centre_eV": -2.65, "lower_mark_eV": -6.3, "upper_mark_eV": -1.0}, "F 2p": {"electrons_per_atom": 5.6, "centre_eV": -4.76, "lower_mark_eV": -6.9, "upper_mark_eV": -2.6}}, "states_at_the_fermi_level_per_eV_per_atom": 0.11, "mean_states_per_eV_per_atom_in_ranges_from_the_fermi_level": {"−1.5 to 0 eV": 0.48, "−0.3 to 0 eV": 0.11, "0 to 0.3 eV": 0.13, "0 to 1.5 eV": 0.37}, "shares_at_the_fermi_level_percent": {"Pd 4d": 71, "F 2p": 22, "Fe 3d": 1, "the rest": 5}, "states_at_the_fermi_level_per_eV_per_atom_of_its_element": {"Fe 3d": 0.014, "Pd 4d": 0.42, "F 2p": 0.034}}, "structure": {"cell": {"a": 8.876, "b": 6.619, "c": 4.833, "beta": 97.26}, "sites": [["Fe", "2a", 0, 0, 0], ["Pd", "4i", 0.3735, 0, 0.7485], ["F", "4i", 0.1506, 0, 0.7462], ["F", "4i", 0.4085, 0, 0.2554], ["F", "8j", 0.1197, 0.2001, 0.2296]], "relaxed_in": "r²SCAN+U (U = 2.5 eV on Fe)", "starting_structure": "a calculated one from the Alexandria database"}, "ground_state": {"method": "r²SCAN+U", "program": "our DFT code", "energy_above_hull_meV_per_atom": 84, "magnetic_order": "antiferromagnetic", "kind_of_order_is_decided_in_this_method": false}, "notes_on_the_results": {"notes": ["Within 1.5 eV of the Fermi level the density of states, per eV and atom and averaged over about 0.1 eV, is highest (2.09) at the lower end of that range. Within 1.5 eV of the Fermi level it is lowest (0.11) at −0.10 eV.", "The remaining notes are on the crystal's structure and ground state.", "The magnetic order is undecided, since the lowest states are too close to rank with confidence.", "The electrons with a U may settle in several states, and this is the lowest that a search found in this cell.", "The crystal comes out as a metal with its U, which suits insulators: a U favours moments, and an order of charges or orbitals that would open a gap can be missed."]}, "run_times": {"this_property": ["Our DFT code, r²SCAN+U single point with density of states, 2 runs (22 atoms, 1,120-point k-mesh for the density of states, spin-polarised): 2.5 min (192 k-points) and 4.2 min (528 k-points) on 16 vCPUs (AMD EPYC)."]}}